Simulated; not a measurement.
{"formula": "GeSi", "space_group": "F-43m", "property": "point defect", "of": {"defect": "C on Ge's site"}, "method": {"name": "r²SCAN supercell at one k-point, searched from several starting structures in PBEsol, corrected for its size, and set against HSE06's band edges", "program": "VASP 6.6.1, with our DFT code for the band edges and the permittivity, and pydefect 0.10.1 for the correction", "known_error": "This sort of defect wasn't checked systematically, but donors' levels deeper than 0.1 eV were 0.4 eV from measured ones on average, and anion vacancies' 0.6 eV; formation energies were 0.5 eV off for Schottky and Frenkel pairs, nearly all in halides, and a like calculation of neutral oxygen vacancies was 0.8 eV off."}, "notes": ["An electron that might trap itself beside it wasn't sought. Only the nearest neighbours are listed, so longer bonds may be left out."], "caution": "Some of these results are doubtful; see the notes after them.", "values": {"host_band_gap_eV": 1.1, "stable_charges": [0], "transition_levels": [], "formation_energy_with_fermi_level_at_valence_band_top_eV": {"0": 2.56, "-1": 3.75, "-2": 5.36}, "formation_energy_with_fermi_level_in_mid_gap_eV": 2.56, "growth_for_these_energies": {"favours_the_defect": "most", "chemical_potentials_from_elements_at_0_K_eV": {"C": -0.6, "Ge": 0.0}, "in_equilibrium_with": ["the phases into which the crystal would decompose, in its place", "elemental Ge", "elemental Si", "solid SiC from the Materials Project"]}}, "structure": {"cell": {"a": 5.545}, "sites": [["Ge", "4a", 0, 0, 0], ["Si", "4c", 0.25, 0.25, 0.25]], "relaxed_in": "r²SCAN", "starting_structure": "a calculated one from the Materials Project"}, "ground_state": {"method": "r²SCAN", "program": "our DFT code", "energy_above_hull_meV_per_atom": 13, "magnetic_order": "none"}, "notes_on_the_results": {"notes": ["Charges from +2 to −4 were calculated, in a supercell of 54 atoms whose images lie 11.8 Å apart. There, at one mean-value k-point, away from Γ, VASP relaxed 26 defect structures with PBEsol, and then, with r²SCAN, the best at each charge that the defect held. A relaxation stops, often at its first step in the second functional, once it is predicted to gain under 4 meV more in the first or 8 meV in the second, and that gain is counted. One that runs out of steps may have up to 50 meV left. The size correction (after Kumagai and Oba) uses a static permittivity of 13.0.", "Aligned by the mean electrostatic potential, HSE06's valence-band top lies 0.20 eV below r²SCAN's, and its conduction-band bottom 0.13 eV above r²SCAN's, whose gap is 0.78 eV with the supercell's settings. Unless it is said below, a deep level stays put while those edges move, so its depth changes by that edge's shift.", "The defect is neutral at every Fermi level, with no level in the gap. No negative state was found to be stable in the gap (though the crossing (0/−1) lies only 0.09 eV inside the conduction band).", "At a charge of 0, it has 4 Si at 2.04 Å, where Ge had 4 Si at 2.40 Å.", "These energies put the crystal 13 meV per atom above its competing phases of other formulas, which is within the functional's error, so it is taken as level with them, which narrows the chemical potentials' range or fixes them.", "With the Fermi level at the valence-band top, the formation energy is 7.25 eV at a charge of −3 and 9.57 eV at −4. By these runs those charges are never stable, and in a larger cell the defect may not keep them.", "Another form of this crystal is 5 meV per atom lower, so this one may be unstable to a distortion that this supercell can't hold.", "The remaining notes are on the crystal's structure and ground state.", "At its size, the gap in r²SCAN is typically 20 to 40% too narrow, by our tests, and can be under half the real one."]}, "run_times": {"this_property": ["Our DFT code, r²SCAN single point (2 atoms, 6×6×6 k-mesh): 2 s on 4 vCPUs (AMD EPYC 9R05).", "Our DFT code, HSE06 single point with band energies (2 atoms, 7×7×7 k-mesh, bands at 2 k-points): 6 s on 16 vCPUs (AMD EPYC).", "Our DFT code, r²SCAN single point with band energies (2 atoms, 432 k-points, bands at 4 k-points): 3 s on 4 vCPUs (Intel Xeon 6975P-C).", "Our DFT code, r²SCAN DFPT Γ-point phonons, permittivity and Born charges with their ground state (2 atoms, 7×7×7 k-mesh, 10×10×10 k-mesh for the density and further k-points of its own for the field's response): 12 s on 4 vCPUs (Intel Xeon 6975P-C).", "pydefect, finite-size charge corrections, 30 runs: 2 to 3 s each on 4 vCPUs, summing to 63 s.", "Its runs, timed or not, include those on the perfect crystal, and any on an element, but not those behind its hull of competing phases."]}}